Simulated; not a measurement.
{"formula": "LiLa4AuO8", "space_group": "Cmmm", "property": "spin–orbit splittings at the band edges", "method": {"name": "r²SCAN with spin–orbit coupling", "program": "dft", "known_error": "In our tests on 11 semiconductors with no atom heavier than tellurium, r²SCAN's split-off energies were typically 5% under the measured ones (in Carrier and Wei, arXiv:cond-mat/0403409), while its gaps are usually too narrow, and its spin splittings have had only one test against measurement (Sakano et al., arXiv:1205.3005)."}, "notes": ["The bands, and so the gap, were made self-consistent with spin–orbit coupling, with no atom moved.", "The crystal has an inversion, which with time reversal keeps every level twofold, so no band's spins are split.", "Coordinates of k are in the reciprocal axes of the conventional cell.", "The remaining notes are on the crystal's structure and ground state.", "In our tests on compounds of Rh, Ir, Pd, Pt or Au with oxygen or a halogen, the gap in r²SCAN was typically 30 to 50% narrower than HSE06's, which may itself be too wide."], "values": {"r²SCAN_gap_without_the_coupling_eV": 2.11, "r²SCAN_gap_with_the_coupling_eV": 2.13, "valence_top_at": "near k = (0.54, 0.04, 0.5)", "conduction_bottom_at": "near k = (0.51, 0.14, 0.5)", "valence_spin_splitting_meV": 0, "valence_spin_splitting_coefficient_α_eV_Å": 0, "conduction_spin_splitting_meV": 0, "conduction_spin_splitting_coefficient_α_eV_Å": 0}, "structure": {"cell": {"a": 5.753, "b": 12.485, "c": 5.753}, "sites": [["Li", "2a", 0, 0, 0], ["La", "4i", 0, 0.351, 0], ["La", "4j", 0, 0.1496, 0.5], ["Au", "2c", 0.5, 0, 0.5], ["O", "8m", 0.25, 0.25, 0.2493], ["O", "8o", 0.2525, 0, 0.2526]], "relaxed_in": "r²SCAN", "starting_structure": "a measured one from the Crystallography Open Database"}, "ground_state": {"method": "r²SCAN", "program": "dft", "energy_above_hull_meV_per_atom": 0, "magnetic_order": "none"}, "notes_on_the_results": {"notes": ["Without the coupling, neither edge is a threefold level that lies clear of the other bands, so no split-off energy is given."]}, "run_times": {"this_property": ["r²SCAN+SOC single point with band energies (14 atoms, 48 k-points, with a search for the band edges over many further k-points): 19 s on 16 vCPUs (AMD EPYC)."]}}